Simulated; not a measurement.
{"formula": "Zn2MoO4(TeO3)", "space_group": "P2_1", "property": "an insulator's quasiparticle gap, as photoemission measures it", "method": {"name": "G₀W₀, starting from the crystal as relaxed in r²SCAN", "program": "dft", "settings": {"start": "PBE"}, "as_run": ["G₀W₀ from PBE, by the DFT code, on the structure that r²SCAN relaxed in the DFT code, with the screening's full dependence on frequency and without spin–orbit coupling or phonons."], "by_quantity": ["band gap, least direct gap: G₀W₀ from PBE"], "in_general": "One step of many-body perturbation theory corrects a starting functional's band edges for screened exchange and correlation. Excitons, phonons and spin–orbit coupling, which usually lower absorption edges, are left out. Started from r²SCAN it averaged 0.1 eV above 24 simple solids' measured gaps, and started from HSE06 0.3, scattering by 0.2. From r²SCAN, shallow filled d levels left gaps too narrow, by 1.4 eV in CuCl and 0.5 in ZnO, probably partly because our basis is incomplete. The DFT code calculates the quasiparticle levels. Our own scripts extrapolate them in plane waves and k-points, interpolate the corrections onto the crystal's denser bands, and for heavy atoms may estimate spin–orbit coupling from its effect in r²SCAN.", "caveats": ["One step of GW depends on its start. From PBE it usually leaves gaps too narrow, most with shallow filled d levels, or where it more than doubles PBE's gap."]}, "notes": ["G₀W₀ from PBE, by the DFT code, on the structure that r²SCAN relaxed in the DFT code, with the screening's full dependence on frequency and without spin–orbit coupling or phonons."], "caution": "Some of these results are doubtful; see the notes after them.", "structure": {"cell": {"a": 5.163, "b": 8.43, "c": 7.267, "beta": 99.53}, "sites": [["Zn", "2a", 0.0233, 0, 0.2616], ["Zn", "2a", 0.4476, 0.176, 0.9859], ["Mo", "2a", 0.4227, 0.67, 0.4832], ["Te", "2a", 0.0141, 0.8886, 0.8574], ["O", "2a", 0.1882, 0.346, 0.954], ["O", "2a", 0.2057, 0.6972, 0.8689], ["O", "2a", 0.2212, 0.5204, 0.5522], ["O", "2a", 0.2454, 0.8484, 0.4473], ["O", "2a", 0.2522, 0.9891, 0.0487], ["O", "2a", 0.2872, 0.1935, 0.3453], ["O", "2a", 0.4966, 0.1096, 0.7337]], "relaxed_in": "r²SCAN", "starting_structure": "a measured one from the Crystallography Open Database"}, "values": {"band_gap_by_G₀W₀_from_PBE_in_eV": 5.61, "least_direct_gap_by_G₀W₀_from_PBE_in_eV": 5.61, "excess_of_the_least_direct_gap_over_the_band_gap_by_G₀W₀_from_PBE_in_eV": 0}, "notes_on_the_results": {"notes": ["Band gap by G₀W₀: 5.61 eV, direct, at Γ. Other k-points, in another valley or along a flat band, lie so near an edge in energy that whether the gap is direct is too close to tell. Taken at face value, the valence band is 0.03 eV lower at the zone-boundary point k = (0, 0, 0.5) than at Γ. Here k is in the reciprocal axes of the conventional cell.", "In PBE, G₀W₀'s two edge states lie 3.50 eV apart. With bare exact exchange in place of PBE's exchange and correlation they would lie 13.4 eV apart, so screening takes back 7.8 eV. The quasiparticles' weights Z are 0.76 at the top and 0.78 at the bottom.", "Convergence: 20 k-points, with the screening and the empty bands cut off at 100 eV, give an unconverged 5.56 eV. Extrapolating the mesh, from 12 and 20 points, changes that by 0.00 eV. Extrapolating the basis, by runs with harder PAW files and cutoffs of up to 260 eV on a coarser mesh, and by a remainder that is fitted to higher cutoffs in small cells, changes it by +0.06 eV. The numerical error is about ±0.06 eV, mostly from the basis."], "on_the_method": {"caveats": ["The numerical error is about ±0.06 eV, mostly from the basis."], "uncertainty_of_the_calculation": {"band gap": "0.06 eV"}}}, "run_times": {"this_calculation": ["G₀W₀@PBE quasiparticle energies with their ground state, 3 runs (22 atoms): from 7.2 min (12 k-points, 804 bands, 100 eV screening cutoff) to 8.8 min (2 k-points, 3,082 bands, 260 eV screening cutoff) on 16 vCPUs, summing to 24 min.", "G₀W₀@PBE quasiparticle energies with their ground state, 3 runs (22 atoms, 2 k-points): from 2.5 min (804 bands, 100 eV screening cutoff) to 17 min (1,613 bands, 165 eV screening cutoff) on 4 vCPUs (Intel Xeon), summing to 25 min.", "r²SCAN single point with band energies, 2 runs (22 atoms, 36 k-points): 43 s (bands at 1 k-point) and 50 s (bands at 10 k-points) on 4 vCPUs (Intel Xeon).", "r²SCAN+SOC single point with band energies (22 atoms, 36 k-points, with a search for the band edges over many further k-points): 3.5 min on 16 vCPUs (Intel Xeon).", "Together these used 9.1 vCPU-hours."]}}